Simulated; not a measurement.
{"formula": "Ta3MoCr8", "space_group": "P3m1", "property": "electric field gradients and quadrupole couplings", "method": {"name": "r²SCAN", "program": "dft", "known_error": "In our tests on 74 crystals, 83 quadrupole couplings of various elements lay typically 10% from the measured ones, and within 25% four times in five, though small ones can be far off."}, "notes": ["The gradients are for atoms at rest. Vzz is the tensor's principal value of largest size. A coupling is the size of eQVzz/h, for the isotope's tabulated quadrupole moment Q (Stone, IAEA, INDC(NDS)-0833, 2021). A site's number counts its element's sites in the structure's order.", "Spin–orbit coupling is left out, which can move the gradients at and beside Ta. In our tests it moved some heavy elements' by next to nothing, and Bi's in Bi₂Se₃ by over half.", "The remaining notes are on the crystal's structure and ground state.", "r²SCAN puts the magnetic metals Cr, Fe and Co too low in energy beside many of their compounds, so one that has been made can seem unstable, most of all where that element is among its competing phases."], "caution": "Some of these results are doubtful; see the notes after them.", "structure": {"cell": {"a": 4.851, "c": 7.947}, "sites": [["Ta", "1a", 0, 0, 0], ["Ta", "1a", 0, 0, 0.3832], ["Ta", "1b", "1/3", "2/3", 0.5054], ["Mo", "1b", "1/3", "2/3", 0.8864], ["Cr", "1c", "2/3", "1/3", 0.4454], ["Cr", "1c", "2/3", "1/3", 0.9421], ["Cr", "3d", 0.4966, 0.5034, 0.1927], ["Cr", "3d", 0.8365, 0.1635, 0.6948]], "relaxed_in": "r²SCAN", "starting_structure": "a calculated one from the Alexandria database"}, "values": {"sites": {"Ta1": {"Vzz_1e21_V_per_m2": 2.14, "asymmetry": 0.0, "isotope": "181Ta", "quadrupole_coupling_size_MHz": 164, "highest_NQR_line_MHz": 35.2}, "Ta2": {"Vzz_1e21_V_per_m2": 1.87, "asymmetry": 0.0, "isotope": "181Ta", "quadrupole_coupling_size_MHz": 143, "highest_NQR_line_MHz": 30.7}, "Ta3": {"Vzz_1e21_V_per_m2": 2.25, "asymmetry": 0.0, "isotope": "181Ta", "quadrupole_coupling_size_MHz": 173, "highest_NQR_line_MHz": 37.0}, "Mo": {"Vzz_1e21_V_per_m2": 0.17, "asymmetry": 0.0, "isotope": "95Mo", "quadrupole_coupling_size_MHz": 0.093, "highest_NQR_line_MHz": 0.028}, "Cr1": {"Vzz_1e21_V_per_m2": -3.33, "asymmetry": 0.0, "Vzz_axis": "along c", "isotope": "53Cr", "quadrupole_coupling_size_MHz": 12.1, "highest_NQR_line_MHz": 6.04}, "Cr2": {"Vzz_1e21_V_per_m2": -3.9, "asymmetry": 0.0, "Vzz_axis": "along c", "isotope": "53Cr", "quadrupole_coupling_size_MHz": 14.1, "highest_NQR_line_MHz": 7.07}, "Cr3": {"Vzz_1e21_V_per_m2": 1.81, "asymmetry": 0.27, "Vzz_axis": "at right angles to c", "isotope": "53Cr", "quadrupole_coupling_size_MHz": 6.56, "highest_NQR_line_MHz": 3.32}, "Cr4": {"Vzz_1e21_V_per_m2": 2.06, "asymmetry": 0.42, "Vzz_axis": "at right angles to c", "isotope": "53Cr", "quadrupole_coupling_size_MHz": 7.49, "highest_NQR_line_MHz": 3.85}}}, "ground_state": {"method": "r²SCAN", "program": "dft", "energy_above_hull_meV_per_atom": 179, "magnetic_order": "none"}, "notes_on_the_results": {"notes": ["By Löwdin's projections, Cr1's d orbitals hold 5.24 electrons, and dxy + dx²−y² − (dxz + dyz)/2 − dz² is −0.08, with z along the axis of Vzz; Cr2's d orbitals hold 5.23 electrons, and dxy + dx²−y² − (dxz + dyz)/2 − dz² is −0.14, with z along the axis of Vzz; Cr4's d orbitals hold 5.22 electrons, and dxy + dx²−y² − (dxz + dyz)/2 − dz² is +0.07, with z along the axis of Vzz. These counts move charge from anions to cations, so they compare only between sites with like neighbours, and to about 0.03 electron. A positive imbalance makes Vzz more positive, but uneven p orbitals, which aren't counted, often outweigh it.", "At Ta1, Ta2, Ta3 and Mo, a coarser mesh of k-points may change the gradient by up to a quarter, or by 0.04 × 10²¹ V/m² where it is small."]}, "run_times": {"this_property": ["r²SCAN single point with electric field gradients (12 atoms, 1,352 k-points): 23 s on 16 vCPUs (AMD EPYC).", "r²SCAN single point with electric field gradients (12 atoms, 700 k-points): 57 s on 4 vCPUs (AMD EPYC).", "r²SCAN single point (12 atoms, 700 k-points): 68 s on 4 vCPUs (AMD EPYC).", "Together these used 14 vCPU-minutes."]}}